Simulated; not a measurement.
{"formula": "SrZnO2", "space_group": "Pnma", "property": "Bader charges", "method": {"name": "r²SCAN, with Bader's analysis of the density", "program": "our DFT code", "known_error": "In our tests on over 100 crystals, our DFT code's and VASP's mean charges of an element differed by 0.01 e in the median, and by about 0.3 e at most, in perchlorates, where our DFT code's match a calculation with all the electrons."}, "notes": ["A Bader charge is not an oxidation state: in a salt it's usually smaller, and in an alloy it also counts how the atoms share the space.", "Our own script averages the atoms' charges, and gives any maximum of the density on a bond between two like atoms of a non-metal or metalloid to those atoms.", "The remaining notes are on the crystal's structure and ground state.", "The gap in r²SCAN is typically 20 to 30% too narrow, by our tests."], "caution": "The crystal's structure or ground state is in some doubt; see the notes after the results.", "structure": {"cell": {"a": 5.818, "b": 3.337, "c": 11.331}, "sites": [["Sr", "4c", 0.1924, 0.25, 0.1311], ["Zn", "4c", 0.2935, 0.25, 0.8689], ["O", "4c", 0.049, 0.25, 0.7418], ["O", "4c", 0.2619, 0.25, 0.4585]], "relaxed_in": "r²SCAN", "starting_structure": "a measured one from the Crystallography Open Database"}, "values": {"mean_charges_e": {"Sr": 1.58, "Zn": 1.21, "O": -1.39}, "mean_basin_volumes_Å3": {"Sr": 15.8, "Zn": 10.7, "O": 14.3}}, "ground_state": {"method": "r²SCAN", "program": "our DFT code", "energy_above_hull_meV_per_atom": 0, "magnetic_order": "none"}, "notes_on_the_results": {"notes": ["The remaining notes are on the crystal's structure and ground state.", "Learned potentials relaxed some other structures of this formula and put them higher, and DFT didn't calculate them, so one may still be lower."]}, "run_times": {"this_property": ["Our DFT code, r²SCAN single point with Bader charges (16 atoms, 180 k-points): 16 s on 4 vCPUs (AMD EPYC)."]}}